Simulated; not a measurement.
{"formula": "Rh2CuSn4", "space_group": "R-3m", "property": "relaxed structure and formation energy", "method": {"name": "r²SCAN", "program": "dft", "known_error": "On alloys and other crystals with few anions or none in our tests, it missed measured formation enthalpies by 0.05 eV per atom and volumes by 1.5% on average. Its competing phases and elements may have used any of our builds. Put on one zero, their energies agreed within 0.13 meV per atom in nine of ten, but about one magnetic run in fifty ended in another state."}, "notes": ["A learned potential took the relaxation's first steps, and DFT finished it. No distortion of lower symmetry was looked for, except any that an order of spins or orbitals brings, so the crystal may be unstable against one.", "The values with spin–orbit coupling rest on a further run, with no atom moved. All the others leave it out.", "The hull is built from a list of measured and predicted phases of these elements, in the same method. Most of those were relaxed by a learned potential and then loosely by DFT, which in a few left the potential's cell as it was.", "In our tests the cohesive energies of 22 transition metals missed by 0.4 eV per atom on average, and a compound carries its elements' errors in proportion.", "The states at the Fermi level are averaged over about 0.1 eV.", "A label such as Sn1 counts that element's sites, in the structure's order.", "The formation energy is relative to fcc Rh, fcc Cu and grey Sn.", "Our list of phases has no other structure of this formula, so none was compared.", "r²SCAN puts grey tin, the reference for Sn, about 0.1 eV per atom too far below white tin, the metal (against the real difference in Mehl et al., arXiv:2010.07168). So a metal's formation energy can be about 0.1 eV too high for each Sn atom, as our fit to measured intermetallics also finds, with a wide scatter. That changes its energy above the hull only where elemental Sn is a competing phase."], "structure": {"cell": {"a": 4.205, "c": 27.419}, "sites": [["Rh", "6c", 0, 0, 0.095], ["Cu", "3a", 0, 0, 0], ["Sn", "6c", 0, 0, 0.1993], ["Sn", "6c", 0, 0, 0.382]], "relaxed_in": "r²SCAN", "before_relaxation": {"source": "a calculated one from the Open Quantum Materials Database", "space_group": "R-3m", "cell": {"a": 4.245, "c": 27.747}, "sites": [["Rh", "6c", 0, 0, 0.095], ["Cu", "3a", 0, 0, 0], ["Sn", "6c", 0, 0, 0.1996], ["Sn", "6c", 0, 0, 0.3818]]}}, "values": {"formation_energy_eV_per_atom": -0.288, "energy_above_hull_meV_per_atom": 61, "cohesive_energy_eV_per_atom": 4.26, "band_gap_eV": 0.0, "states_at_fermi_level_per_eV_per_atom": 0.38, "unenhanced_sommerfeld_coefficient_mJ_per_K2_per_mol_of_atoms": 0.89, "density_g_per_cm3": 8.83, "volume_Å3_per_atom": 20.0, "magnetic_order": "none", "formation_energy_with_spin_orbit_eV_per_atom": -0.284, "band_gap_with_spin_orbit_eV": 0.0, "states_at_fermi_level_with_spin_orbit_per_eV_per_atom": 0.38, "dimensions_of_bonding": 3, "is_polar": false, "nearest_neighbours_Å": {"Rh–Cu": 2.61, "Rh–Sn": 2.65}, "neighbours": {"Rh": "1 Cu at 2.61 Å and 7 Sn (3 at 2.65, 3 at 2.74 and 1 at 2.86 Å)", "Cu": "2 Rh at 2.61 Å and 6 Sn at 2.77 Å", "Sn1": "4 Rh (3 at 2.65 and 1 at 2.86 Å) and 6 Sn (3 at 3.02 and 3 at 3.37 Å)", "Sn2": "3 Rh at 2.74 Å, 3 Cu at 2.77 Å and 3 Sn at 3.37 Å"}, "lowest_mixture_of_other_formulas": [{"formula": "RhSn2", "space_group": "Fm-3m", "share_of_atoms": 0.857, "formation_energy_eV_per_atom": -0.407, "structure_is_by_analogy": true}, {"formula": "Cu", "share_of_atoms": 0.143}], "energy_above_that_mixture_meV_per_atom": 61}, "notes_on_the_results": {"notes": ["No lower state came from starting with parallel spins."]}, "run_times": {"relaxation_and_ground_state": ["The learned potential PET-MAD, first guess at the structure, which DFT may not use (7 atoms): 13 s on 4 vCPUs (AMD EPYC).", "r²SCAN single point, 5 runs (7 atoms): from 8 s (100 k-points, spin-polarised) to 25 s (722 k-points) on 4 vCPUs, summing to 74 s.", "r²SCAN relaxation (7 atoms, 338 k-points, 5 steps): 15 s on 4 vCPUs (AMD EPYC).", "r²SCAN single point with band energies (7 atoms, 392 k-points, bands at 180 k-points): 29 s on 4 vCPUs (AMD EPYC).", "r²SCAN single point with density of states (7 atoms, 196 k-points, 1,568-point k-mesh for the density of states): 13 s on 4 vCPUs (AMD EPYC).", "r²SCAN+SOC single point with density of states (7 atoms, 196 k-points, 1,568-point k-mesh for the density of states): 19 s on 16 vCPUs (AMD EPYC).", "Together these used 15 vCPU-minutes."]}}